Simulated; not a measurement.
{"formula": "IrNb3S6", "space_group": "P6_322", "property": "electric field gradients and quadrupole couplings", "method": {"name": "r²SCAN", "program": "dft", "known_error": "These runs use's own PAW data, which differ from the ground state's."}, "notes": ["The gradients are for atoms at rest. Vzz is the tensor's principal value of largest size. A coupling is the size of eQVzz/h, for the isotope's tabulated quadrupole moment Q (Stone, IAEA, INDC(NDS)-0833, 2021). A site's number counts its element's sites in the structure's order.", "Spin–orbit coupling is left out, which can move the gradients at and beside Ir. In our tests it moved some heavy elements' by next to nothing, and Bi's in Bi₂Se₃ by over half."], "caution": "Some of these results are doubtful; see the notes after them.", "values": {"sites": {"Ir": {"Vzz_1e21_V_per_m2": -4.94, "asymmetry": 0.0, "Vzz_axis": "along c", "isotope": "191Ir", "quadrupole_coupling_size_MHz": 97.4, "highest_NQR_line_MHz": 48.7}, "Nb1": {"Vzz_1e21_V_per_m2": -0.55, "asymmetry": 0.0, "isotope": "93Nb", "quadrupole_coupling_size_MHz": 4.23, "highest_NQR_line_MHz": 0.705}, "Nb2": {"Vzz_1e21_V_per_m2": -1.14, "asymmetry": 0.0, "isotope": "93Nb", "quadrupole_coupling_size_MHz": 8.8, "highest_NQR_line_MHz": 1.47}, "S": {"Vzz_1e21_V_per_m2": 7.93, "asymmetry": 0.21, "isotope": "33S", "quadrupole_coupling_size_MHz": 13.3, "highest_NQR_line_MHz": 6.7}}}, "structure": {"cell": {"a": 5.789, "c": 11.943}, "sites": [["Ir", "2c", "1/3", "2/3", 0.25], ["Nb", "2a", 0, 0, 0], ["Nb", "4f", "1/3", "2/3", 0.5033], ["S", "12i", 0.001, 0.3323, 0.8683]], "relaxed_in": "r²SCAN", "starting_structure": "a calculated one from the Open Quantum Materials Database"}, "ground_state": {"method": "r²SCAN", "program": "dft", "energy_above_hull_meV_per_atom": 29, "magnetic_order": "none"}, "notes_on_the_results": {"notes": ["By Löwdin's projections in the DFT code, Ir's d orbitals hold 7.90 electrons, and dxy + dx²−y² − (dxz + dyz)/2 − dz² is +0.05, with z along the axis of Vzz. These counts move charge from anions to cations, so they compare only between sites with like neighbours, and to about 0.03 electron. A positive imbalance makes Vzz more positive, but uneven p orbitals, which aren't counted, often outweigh it.", "The gradient at Ir is less sure than the known error says.", "At Nb1, Nb2 and S, a coarser mesh of k-points may change the gradient by up to a quarter, or by 0.04 × 10²¹ V/m² where it is small."]}, "run_times": {"this_property": ["r²SCAN single point with electric field gradients (20 atoms, 726 k-points): 3.2 min on 4 vCPUs (Intel Xeon).", "r²SCAN single point with electric field gradients on a coarser k-mesh as a check (20 atoms, 405 k-points): 1.7 min on 4 vCPUs (Intel Xeon).", "r²SCAN single point (20 atoms, 405 k-points): 15 s on 16 vCPUs (AMD EPYC).", "Together these used 24 vCPU-minutes."]}}